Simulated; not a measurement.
{"formula": "Al8SbAs7", "space_group": "F-43m", "property": "a dopant's or impurity's charge states, levels and formation energy", "of": {"defect": "interstitial Fe"}, "series": ["Guests between the atoms in Al8SbAs7 (F-43m)", "Fe between the atoms in different crystals"], "results": {"r²SCAN": {"method": {"name": "r²SCAN supercell at one k-point, searched from several starting structures in PBEsol, corrected for its size, and set against HSE06's band edges, with the energies of the states that are stable or nearly so from a larger supercell of 128 atoms at four k-points", "program": "VASP 6.6.1 for the supercells and the alignment of the band edges, and our DFT code for the host's permittivities, gap in HSE06 and competing phases, with our own scripts for the search, the relaxations and the size correction", "known_error": "As it's run here, against 10 measured levels of interstitials (all in Si or Ge), this method was 0.08 eV off on average, or 7% of the gap (18% at worst), where guessing mid-gap is 27% off. Any that it didn't find in the gap (2) count as at its edge. That passed our mark. The tests of the method as it's run here weren't blind: the calculation, and our rules for which values count, were refined after results on those cases had been seen, though nothing was fitted to them. Formation energies were checked only for 8 interstitial 3d metals in Si, and were 0.43 eV (16%) from measured ones on average, and mostly too low.", "formation_energies": "They are VASP's, all lowered by 0.01 eV, which is our DFT code's difference from it on single points at a charge of +1, each with its own elements. That is because VASP's PAW files here are lighter."}, "values": {"host_band_gap_in_HSE06_eV": 1.65, "stable_charges": [2, 1, 0], "transition_levels": [{"charges": "+2/+1", "above_valence_band_eV": 0.14, "below_conduction_band_eV": 1.52}, {"charges": "+1/0", "above_valence_band_eV": 1.24, "below_conduction_band_eV": 0.41}], "formation_energy_with_fermi_level_at_valence_band_top_eV": {"+2": 1.01, "+1": 1.15, "0": 2.39, "-1": 4.62, "-2": 6.47}, "formation_energy_with_fermi_level_in_mid_gap_eV": 1.98, "growth_for_these_energies": {"favours_the_defect": "most", "chemical_potentials_from_elements_at_0_K_eV": {"Fe": -0.07}, "in_equilibrium_with": ["the phases into which the crystal would decompose, in its place", "elemental Sb", "solid Fe₂Al from Alexandria", "solid AlSb from the Materials Project"]}, "unpaired_electrons": {"+2": 4, "+1": 3, "0": 2}, "capture_of_a_carrier": {"check_of_the_relaxation_energy": {"method": "r²SCAN in VASP, on its own structures, corrected for each cell's size", "in_the_first_supercell_at_one_k_point_eV": 0.19, "in_128_atoms_with_four_k_points_eV": 0.2}, "charge_before": 0, "captures": "hole", "zero_phonon_line_eV": 1.24, "relaxation_energy_eV": 0.19, "mean_phonon_energy_meV": 39, "huang_rhys_factor": 4.9, "classical_barrier_to_nonradiative_capture_eV": 1.46, "emission_peak_if_radiative_eV": 1.05, "emission_width_at_300_K_eV": 0.25}}, "bader_charges": {"method": "Bader's partition of r²SCAN's density in our DFT code, on VASP's structures and spins, in units of e. They are usually much smaller than formal charges.", "by_the_cell's_charge": {"+2": {"guest": 0.61, "nearest_neighbours": [{"element": "Al", "count": 3, "mean_charge": 2.05, "in_the_perfect_crystal": 2.07}, {"element": "Sb", "count": 1, "mean_charge": -1.74, "in_the_perfect_crystal": -1.97}, {"element": "As", "count": 3, "mean_charge": -1.98, "in_the_perfect_crystal": -2.09}]}, "+1": {"guest": 0.26, "nearest_neighbours": [{"element": "Al", "count": 4, "mean_charge": 2.05, "in_the_perfect_crystal": 2.08}, {"element": "Sb", "count": 1, "mean_charge": -1.84, "in_the_perfect_crystal": -1.97}, {"element": "As", "count": 5, "mean_charge": -2.02, "in_the_perfect_crystal": -2.09}]}, "0": {"guest": -0.15, "nearest_neighbours": [{"element": "Al", "count": 4, "mean_charge": 2.05, "in_the_perfect_crystal": 2.08}, {"element": "Sb", "count": 1, "mean_charge": -1.9, "in_the_perfect_crystal": -1.97}, {"element": "As", "count": 5, "mean_charge": -2.04, "in_the_perfect_crystal": -2.09}]}}}, "second_code": {"method": "Our DFT code repeated the stable states in r²SCAN as single points on VASP's structures and spins, with its own PAW files and its own energies of the elements. It then searched each for a lower electronic state, with the spin free and the atoms held. The structures, the band edges, any change in a larger supercell and any hydrogen-like estimate are taken from the first calculation, so those aren't checked.", "levels_above_valence_band": {"(+2/+1)": {"VASP_eV": 0.14, "dft_eV": 0.14, "difference_as_percent_of_the_gap": 0.4}, "(+1/0)": {"VASP_eV": 1.24, "dft_eV": 1.26, "difference_as_percent_of_the_gap": 1.0}}, "formation_energy_from_the_elements_in_mid_gap": {"VASP_eV": 1.91, "dft_eV": 1.9, "difference_as_percent": -0.3}, "search_by_charge": {"+2": "It found no state more than 0.05 eV lower.", "+1": "It found no state more than 0.05 eV lower.", "0": "It found no state more than 0.05 eV lower."}}}, "HSE06": {"method": {"name": "HSE06 supercell at one k-point, with the atoms relaxed from where r²SCAN left them after a search in PBEsol, and corrected for its size, with r²SCAN's changes of energy in a larger supercell of 128 atoms at four k-points", "program": "Our DFT code, after the semilocal runs in VASP 6.6.1, with our own scripts for the search, the relaxations and the size correction", "known_error": "As it's run here, against 9 measured levels of interstitials (all in Si or Ge), this method was 0.13 eV off on average, or 12% of the gap (28% at worst), where guessing mid-gap is 26% off. Any that it didn't find in the gap (2) count as at its edge. That missed our pass mark, since it lacked over a fifth of the levels. It gave no value for 1 more. The tests of the method as it's run here weren't blind: the calculation, and our rules for which values count, were refined after results on those cases had been seen, though nothing was fitted to them."}, "values": {"host_band_gap_eV": 1.66, "stable_charges": [2, 1, 0], "transition_levels": [{"charges": "+2/+1", "above_valence_band_eV": 0.06, "below_conduction_band_eV": 1.6}, {"charges": "+1/0", "above_valence_band_eV": 1.65, "below_conduction_band_eV": 0.01}]}}, "DD-RSH-CAM": {"method": {"name": "DD-RSH-CAM supercell at one k-point, with the atoms relaxed from where r²SCAN left them after a search in PBEsol, and also from where the other hybrid did, and corrected for its size, with r²SCAN's changes of energy in a larger supercell of 128 atoms at four k-points", "program": "Our DFT code, after the semilocal runs in VASP 6.6.1, with our own scripts for the search, the relaxations and the size correction", "known_error": "As it's run here, against 9 measured levels of interstitials (all in Si or Ge), this method was 0.23 eV off on average, or 20% of the gap (54% at worst), and mostly too high, where guessing mid-gap is 26% off. Any that it didn't find in the gap (2) count as at its edge. That missed our pass mark, since it lacked over a fifth of the levels. It gave no value for 1 more. The tests of the method as it's run here weren't blind: the calculation, and our rules for which values count, were refined after results on those cases had been seen, though nothing was fitted to them."}, "values": {"host_band_gap_eV": 1.78, "stable_charges": [2, 1, 0], "further_charges_may_be_stable": true, "transition_levels": [{"charges": "+2/+1", "above_valence_band_eV": 0.78, "below_conduction_band_eV": 1.0}, {"charges": "+1/0", "above_valence_band_eV": null, "below_conduction_band_eV": null}], "capture_of_a_carrier": {"check_of_the_relaxation_energy": {"method": "r²SCAN in VASP, on its own structures, corrected for each cell's size", "in_the_first_supercell_at_one_k_point_eV": 0.38, "in_128_atoms_with_four_k_points_eV": 0.44}, "charge_before": 2, "captures": "electron", "zero_phonon_line_eV": 1.0, "relaxation_energy_eV": 0.47, "mean_phonon_energy_meV": null, "huang_rhys_factor": null, "classical_barrier_to_nonradiative_capture_eV": null, "emission_peak_if_radiative_eV": 0.53, "emission_width_at_300_K_eV": null}}}}, "agreement": "The functionals r²SCAN, HSE06 and DD-RSH-CAM agree that this defect can turn positive (a donor level), and that it is stable at a charge of +2, +1 and 0. A level counts here however deep it is, and needn't dope the crystal. Further charges may be stable in DD-RSH-CAM. Of the levels that can be compared, (+2/+1) differs most: r²SCAN, HSE06 and DD-RSH-CAM put it 8%, 4% and 44% of the way up their gaps, and differ by 40% of the gap. Levels that aren't settled in DD-RSH-CAM are left out of this comparison, and may differ more. These results aren't independent: the hybrids start from r²SCAN's structures and spins, or from each other's, and try no other charge, and r²SCAN takes HSE06's band edges.", "formation_energy_from_the_elements_in_mid_gap": {"about": "The guest comes from its element at 0 K, and any atom that it replaces returns to its own, so no compound limits their chemical potentials. The Fermi level is in the middle of HSE06's gap, and each method has its own lowest charge there. The elements have r²SCAN's structures and magnetic orders in each method, but for weak moments and moves worth under 0.05 eV, and any change that r²SCAN found in a larger supercell is added in each. Unless it's noted otherwise, the r²SCAN and rev-vdW-DF2 values are VASP's, shifted by our DFT code's difference from it on single points in r²SCAN. The HSE06 value comes from the same code and supercells as its levels, with no dispersion forces. The rev-vdW-DF2 value comes from single points in VASP on r²SCAN's structures and spins, at each charge within 0.5 eV of the lowest in r²SCAN. HSE06's and rev-vdW-DF2's formation energies haven't been checked against measurements. HSE06's value rests on elemental Fe, and a hybrid is poorly suited to a magnetic metal.", "r²SCAN": {"program": "VASP, shifted towards our DFT code", "charge": 1, "energy_eV": 1.9}, "HSE06": {"program": "our DFT code", "charge": 1, "energy_eV": 1.34, "by_charge_with_fermi_level_at_valence_band_top_eV": {"+2": 0.44, "+1": 0.51, "0": 2.16}}, "rev-vdW-DF2": {"program": "VASP, shifted towards our DFT code", "charge": 1, "energy_eV": 2.11}, "agreement": {"on_the_sign": "they agree", "spread_eV": 0.77, "spread_as_percent_of_the_mean_size": 43}}, "explaining_quantities": {"about": "These are for the first supercell, and the charges that came out stable, except those whose energy is only an estimate. Each functional relaxes from the last one's structure, and stops once it's predicted to gain under 8 meV more (16 in r²SCAN, after its first step), so distances may be a few hundredths of an Å off its own minimum, or still the last one's. One k-point can split bonds that should be equal, by as much as 6% for a soft centre in a narrow gap, and so a splitting of that size doesn't show a real distortion. A guest's move off its site may be false too. Orbitals are Kohn–Sham ones at the supercell's one k-point, which misses the band edges, and count from that functional's own valence-band top with no correction for the cell's charge, so they aren't transition levels. The nearest atoms needn't all be bonded.", "host_band_edges_on_r²SCAN's_structure_with_the_mean_potentials_aligned": {"r²SCAN": {"valence_band_top_eV": 0.0, "conduction_band_bottom_eV": 1.37}, "HSE06": {"valence_band_top_eV": -0.25, "conduction_band_bottom_eV": 1.4}}, "host_static_permittivity_in_r²SCAN_principal_values": [10.5, 10.5, 10.5], "r²SCAN": {"moments_and_shares": "within VASP's atomic spheres", "by_charge": {"+2": {"nearest_atoms_Å": {"As": [2.47, 2.49, 2.55], "Sb": [2.58], "Al": [2.92, 2.92, 2.93, 3.02, 3.03, 3.05]}, "largest_move_of_a_host_atom_Å": 0.17, "the_cell's_moment_μB": 4, "moment_on_the_guest_μB": 3.11, "highest_filled_orbital": {"eV": 0.04, "percent_on_the_guest": 79}, "lowest_empty_orbital": {"eV": 0.72, "percent_on_the_guest": 75}}, "+1": {"nearest_atoms_Å": {"Al": [2.58, 2.59, 2.59, 2.65], "Sb": [2.79], "As": [2.86, 2.86, 2.87, 2.87, 2.94]}, "largest_move_of_a_host_atom_Å": 0.14, "the_cell's_moment_μB": 3, "moment_on_the_guest_μB": 2.77, "highest_filled_orbital": {"eV": 0.11, "percent_on_the_guest": 80}, "lowest_empty_orbital": {"eV": 1.33, "percent_on_the_guest": 83}}, "0": {"nearest_atoms_Å": {"Al": [2.51, 2.52, 2.54, 2.56], "As": [2.85, 2.86, 2.87, 2.89, 2.89], "Sb": [2.89]}, "largest_move_of_a_host_atom_Å": 0.05, "the_cell's_moment_μB": 2, "moment_on_the_guest_μB": 2.15, "highest_filled_orbital": {"eV": 0.92, "percent_on_the_guest": 86}, "lowest_empty_orbital": {"eV": 1.75, "percent_on_the_guest": 26}}}}, "HSE06": {"moments_and_shares": "Hirshfeld's and Voronoi's, in our DFT code", "by_charge": {"+2": {"nearest_atoms_Å": {"As": [2.48, 2.49, 2.58], "Sb": [2.6], "Al": [2.92, 2.94, 2.95, 3.03, 3.03, 3.05]}, "largest_move_of_a_host_atom_Å": 0.18, "the_cell's_moment_μB": 4, "moment_on_the_guest_μB": 3.31, "highest_filled_orbital": {"eV": -0.24, "percent_on_the_guest": 1}, "lowest_empty_orbital": {"eV": 1.43, "percent_on_the_guest": 47}}, "+1": {"nearest_atoms_Å": {"Al": [2.6, 2.61, 2.61, 2.66], "Sb": [2.79], "As": [2.85, 2.85, 2.86, 2.86, 2.93]}, "largest_move_of_a_host_atom_Å": 0.15, "the_cell's_moment_μB": 3, "moment_on_the_guest_μB": 2.79, "highest_filled_orbital": {"eV": -0.18, "percent_on_the_guest": 19}, "lowest_empty_orbital": {"eV": 1.98, "percent_on_the_guest": 10}}, "0": {"nearest_atoms_Å": {"Al": [2.51, 2.52, 2.54, 2.56], "As": [2.85, 2.87, 2.87, 2.87, 2.89], "Sb": [2.89]}, "largest_move_of_a_host_atom_Å": 0.05, "the_cell's_moment_μB": 2, "moment_on_the_guest_μB": 2.19, "highest_filled_orbital": {"eV": 0.81, "percent_on_the_guest": 64}, "lowest_empty_orbital": {"eV": 2.09, "percent_on_the_guest": 5}}}}, "DD-RSH-CAM": {"moments_and_shares": "Hirshfeld's and Voronoi's, in our DFT code", "by_charge": {"+2": {"nearest_atoms_Å": {"As": [2.51, 2.52, 2.59], "Sb": [2.63], "Al": [2.95, 2.97, 2.97, 3.02, 3.03, 3.04]}, "largest_move_of_a_host_atom_Å": 0.18, "the_cell's_moment_μB": 4, "moment_on_the_guest_μB": 3.62, "highest_filled_orbital": {"eV": -0.26, "percent_on_the_guest": 1}, "lowest_empty_orbital": {"eV": 1.99, "percent_on_the_guest": 14}}, "+1": {"nearest_atoms_Å": {"Al": [2.61, 2.61, 2.61, 2.67], "Sb": [2.81], "As": [2.86, 2.86, 2.86, 2.86, 2.93]}, "largest_move_of_a_host_atom_Å": 0.16, "the_cell's_moment_μB": 3, "moment_on_the_guest_μB": 2.97, "highest_filled_orbital": {"eV": -0.18, "percent_on_the_guest": 21}, "lowest_empty_orbital": {"eV": 2.12, "percent_on_the_guest": 8}}}}}, "structure": {"host": {"relaxed_in": "r²SCAN", "relaxed_by": "our DFT code", "cell": {"a": 11.485}, "sites": [["Al", "16e", 0.13, 0.13, 0.13], ["Al", "16e", 0.6246, 0.6246, 0.6246], ["Sb", "4a", 0, 0, 0], ["As", "4b", 0.5, 0.5, 0.5], ["As", "24g", 0.5005, 0.25, 0.25]], "starting_structure": "an ordered model of a disordered alloy, made by putting other elements into a structure from the Materials Project or the Crystallography Open Database and relaxing it with the learned potential PET-OMat"}, "defect_in_r²SCAN": {"supercell_vectors_Å": [[0.0, 11.485, 0.0], [-11.485, 0.0, 0.0], [0.0, 0.0, 11.485]], "the_16_nearest_atoms_from_the_guest_by_charge_Å": {"+2": [["As", -1.52, 1.4, -1.36], ["As", 1.37, 1.4, 1.54], ["As", -1.47, -1.47, 1.48], ["Sb", 1.46, -1.57, -1.44], ["Al", -0.04, 2.92, 0.06], ["Al", -0.09, 0.03, -2.92], ["Al", 2.93, 0.03, 0.11], ["Al", -3.02, -0.05, 0.06], ["Al", -0.04, -0.05, 3.03], ["Al", -0.1, -3.04, 0.1], ["As", 1.42, 1.4, -4.25], ["As", 1.41, 4.26, -1.39], ["As", 4.26, 1.4, -1.4], ["As", -1.48, -1.5, -4.24], ["As", 4.26, -1.5, 1.49], ["As", -1.49, 4.27, 1.51]], "+1": [["Al", 1.55, 1.55, -1.34], ["Al", 1.46, -1.48, 1.55], ["Al", -1.48, 1.46, 1.55], ["Al", -1.6, -1.61, -1.36], ["Sb", -0.02, -0.03, -2.79], ["As", 2.85, -0.02, 0.06], ["As", -0.02, 2.85, 0.06], ["As", -0.02, -2.87, 0.06], ["As", -2.87, -0.02, 0.06], ["As", -0.02, -0.02, 2.94], ["Al", 4.23, 1.49, 1.45], ["Al", 1.49, 4.23, 1.46], ["Al", -1.46, 4.3, -1.39], ["Al", 4.3, -1.46, -1.39], ["Al", -1.53, -4.26, 1.46], ["Al", -4.27, -1.53, 1.46]], "0": [["Al", 1.43, -1.44, 1.47], ["Al", 1.47, 1.51, -1.39], ["Al", -1.48, 1.46, 1.46], ["Al", -1.53, -1.5, -1.4], ["As", 2.85, 0.0, 0.0], ["As", -0.01, -2.86, -0.01], ["As", -0.02, 0.02, 2.87], ["As", -0.03, 2.89, 0.0], ["Sb", -0.03, 0.01, -2.89], ["As", -2.89, 0.02, -0.01], ["Al", 4.22, 1.51, 1.38], ["Al", -1.52, -4.23, 1.37], ["Al", 1.47, 4.26, 1.38], ["Al", -4.27, -1.48, 1.38], ["Al", 4.28, -1.42, -1.45], ["Al", 1.41, -4.29, -1.45]]}}}, "notes": {"on all the methods": ["Charges from +4 to −4 were calculated, in a supercell of 64 atoms whose images lie 11.5 Å apart. There, at one mean-value k-point, away from Γ, VASP relaxed 177 defect structures with PBEsol, and then, with r²SCAN, the best at each charge that the defect held. A relaxation stops, often at its first step in the second functional, once it is predicted to gain under 4 meV more in the first or 8 meV in the second (16 after its first step), and that gain is counted. One that runs out of steps may have up to 50 meV left. The size correction (after Kumagai and Oba) uses a static permittivity of 10.5. Of the structures in PBEsol, 72 began from random places, at charges of +2, +1 and 0. An earlier best structure at each such charge was also relaxed further in PBEsol, towards a tolerance of 0.2 meV. Where PBEsol left other forms near the best there, the lowest few were relaxed in r²SCAN too. Last, eleven in PBEsol began from the best structure of a nearby charge, which led to a lower state at a charge of −2. That stage, with its finds carried to nearby charges, lowered the first supercell's own state by 0.25 eV at +2 and 0.19 eV at −2. Afterwards the best structure was relaxed again in r²SCAN with another net moment: 3 μB at −1. Such starting structures were picked by the spins that a hybrid or a second code had found in a first pass, by close d orbitals, or by the next charge's new spin. That gave a lower state, in the first supercell by 0.17 eV at −1 (from 1 to 3 μB).", "Only its likeliest places and some random ones were calculated, so a lower one may have been missed.", "A guest that takes a host atom's site, and leaves that atom between the others, can count as this defect too, but the search often misses such forms. The values aren't compared with those of the two as separate defects, which may cost less.", "Only the nearest neighbours are listed, so longer bonds may be left out.", "Every value leaves out spin–orbit coupling, which in r²SCAN narrows the host's gap by 0.13 eV (9%).", "The host was relaxed with its symmetry kept. On a coarser k-mesh that both codes took, VASP's gap with the supercell's PAW files differs from our DFT code's in HSE06 by +0.020 eV (+1.2%), and in DD-RSH-CAM by +0.085 eV (+4.8%). The conduction-band bottom is set by our DFT code's gap, so depths below it from VASP's cells would change by as much against VASP's own.", "DD-RSH-CAM's share of exact exchange comes from the electronic permittivity in r²SCAN, and wasn't made self-consistent. Fitted to the screening in the random-phase approximation on r²SCAN's bands, its inverse range is 1.18 Å⁻¹.", "The search can still miss a lower structure. In 91 settled defects of a random sample, twelve further random starting structures at each charge that they held lowered the least energy at some Fermi level by over 0.1 eV in 11, in r²SCAN's first supercell. The median of those falls was 0.4 eV (17% of the gap), and the largest 1.9 eV. Counting unstable charges too, 27 of 424 states fell by over 0.1 eV. This record's search had one more round than was tested there, and how often that still misses a structure wasn't measured.", "At a charge of +2 and −2, the search's last stage replaced its earlier state, for a gain of under 0.5 eV. That earlier state could still be the lower in a larger supercell or a hybrid.", "To scale any error here, 0.1 eV is 6% of this crystal's gap in HSE06. The tests and other runs of ours that the methods' notes cite mostly used earlier builds of the programs."], "on r²SCAN": ["Aligned by the mean electrostatic potential, HSE06's valence-band top lies 0.25 eV below r²SCAN's, and its conduction-band bottom 0.03 eV above r²SCAN's, whose gap is 1.37 eV with the supercell's settings. Unless it is said below, a deep level stays put while those edges move, so its depth changes by that edge's shift.", "With r²SCAN, VASP also relaxed the states that are stable or nearly so in a larger supercell, of 128 atoms whose images lie 16.2 Å apart, and corrected them likewise. That changed their energies by +0.10 eV at +2, 0.00 eV at +1 and +0.01 eV at 0. In that cell they and the perfect crystal were last relaxed with four k-points in place of one, which by itself changed their energies by up to 0.02 eV. The results include those changes, while the structures and the relaxation that follows a capture are the first cell's. Any other charge takes the change of the nearest one that was repeated. Counting from the valence-band top, the first cell alone gave (+2/+1) at 0.24 eV; (+1/0) at 1.23 eV. A still larger cell might move (+2/+1) by up to as much again, either way.", "At a charge of +2, with four unpaired electrons and 87% of the atoms' spin on one Fe, it has 3 As at 2.47 to 2.55 Å, 1 Sb at 2.58 Å and 3 Al at 2.92 Å. At a charge of +1, with three unpaired electrons and 95% of the atoms' spin on one Fe, it has 4 Al at 2.58 to 2.65 Å, 1 Sb at 2.79 Å and 5 As at 2.86 to 2.94 Å. At a charge of 0, with two unpaired electrons and 96% of the atoms' spin on one Fe, it has 4 Al at 2.51 to 2.56 Å, 5 As at 2.85 to 2.89 Å and 1 Sb at 2.89 Å.", "These energies put the crystal 20 meV per atom above its competing phases of other formulas, which is within the functional's error, so it is taken as level with them, which narrows the chemical potentials' range or fixes them. From its element at 0 K, whatever else that would form, it costs 0.07 eV less.", "At a charge of 0 the defect can capture a hole from the valence-band top, which frees 1.24 eV. The atoms then move, by 1.5 amu^½ Å in mass-weighted distance, and give 0.19 eV to phonons, so the emission peaks at 1.05 eV. Of that relaxation, 0.04 eV is the correction for the cell's size, mostly for the ions' polarisation beyond it. The motion and its forces are only those within the cell. By the forces that set off that motion, the phonons' mean energy is 39 meV, and so the Huang–Rhys factor is 4.9. That makes the band 0.20 eV wide at half its height in the cold, and 0.25 eV at 300 K. The two states' parabolas cross 1.5 eV up, which is the classical barrier to capture without light. Any error in HSE06's gap passes into these energies. Stiff modes rule the phonons' mean energy, so the Huang–Rhys factor is a lower bound. This isn't the light of a transition within Fe's own d or f shells, which wasn't calculated. In our tests of an earlier version of this method in GaN, emission peaks were 0.15 to 0.9 eV too low, or 4 to 26% of its gap.", "Where Fe has a partly filled d or f shell, its levels are less sure, since r²SCAN misplaces such a shell. That near the valence-band top, and at so high a charge, (+2/+1) may not lie in the gap at all, given the error of the correction for the cell's size.", "With the Fermi level at the valence-band top, the formation energy is 9.11 eV at a charge of −3 and 12.01 eV at −4. By these runs those charges are never stable, and in a larger cell the defect may not keep them.", "No formation energy is given at a charge of +4, where the spin that lay lowest in PBEsol had some of its charge in a band, so that the one that was kept may be an excited state.", "The level (+2/+1) lies inside r²SCAN's own valence band, and would leave the gap if it moved with that edge to HSE06's.", "The chemical potentials rest on energies at 0 K in r²SCAN, by our DFT code, of the elements, the host and any competing phases, each relaxed within its symmetry and searched for lower magnetic states in small cells. Those phases were picked from lists of known and predicted crystals by earlier calculations and learned potentials' estimates, so one may have been missed. Unmeasured cells that seem to be only the host with a little of the guest weren't counted.", "The potentials depend on a compound of which our lists have no measured structure. If it isn't really so stable, the defect would usually cost less."], "on HSE06": ["Our DFT code then relaxed the perfect cell and eleven of the defect's structures in HSE06, on the same lattice. The perfect cell's atoms moved by up to 0.01 Å, which gained 0.00 eV, and the defect's structures were given the same moves beforehand. The valence-band top and the gap of 1.66 eV are HSE06's by our DFT code for the crystal's own cell, whose atoms were relaxed likewise, but on a k-mesh and with its symmetry kept. That widened the gap by 0.01 eV.", "At each structure's end our DFT code searched for a lower electronic state, with the net spin free. The atoms were held in that search, so it can miss a state that is lower only once they have moved. At a charge of +4 it found a state 2.30 eV lower, with a net moment of 4.0 μB, which isn't counted, since a carrier is in a band or a wide orbital there, which gains too much by exchange with itself in so small a cell. At a charge of −4 it found a state 0.17 eV lower, with a net moment of 0.0 μB, which isn't counted, since a carrier is in a band or a wide orbital there, which gains too much by exchange with itself in so small a cell.", "With r²SCAN, VASP also relaxed the states that are stable or nearly so in a larger supercell, of 128 atoms whose images lie 16.2 Å apart, and corrected them likewise. That changed their energies by +0.10 eV at +2, 0.00 eV at +1 and +0.01 eV at 0. In that cell they and the perfect crystal were last relaxed with four k-points in place of one, which by itself changed their energies by up to 0.02 eV. HSE06 wasn't run in that cell, and its energies at those charges are given the same changes. A still larger cell might move a level by up to as much again, either way. Any other charge takes the change of the nearest one that was repeated.", "As the Fermi level rises through the gap, the defect's charge goes from +2 to +1, then 0. (+2/+1) lies 0.06 eV above the valence-band top and 1.60 eV below the conduction-band bottom. (+1/0) lies 1.65 eV above the valence-band top and 0.01 eV below the conduction-band bottom. No negative state was found to be stable in the gap (though the crossing (0/−1) lies only 0.47 eV inside the conduction band).", "Counting from the valence-band top, the study from r²SCAN's energies, in HSE06's gap of 1.65 eV on r²SCAN's structure, has (+2/+1) at 0.14 eV; (+1/0) at 1.24 eV.", "At a charge of +2, with four unpaired electrons and 83% of the atoms' spin on one Fe, it has 3 As at 2.48 to 2.58 Å, 1 Sb at 2.60 Å and 4 Al at 2.92 to 3.03 Å. At a charge of +1, with three unpaired electrons and 93% of the atoms' spin on one Fe, it has 4 Al at 2.60 to 2.66 Å, 1 Sb at 2.79 Å and 5 As at 2.85 to 2.93 Å. At a charge of 0, with two unpaired electrons and 92% of the atoms' spin on one Fe, it has 4 Al at 2.51 to 2.56 Å, 5 As at 2.85 to 2.89 Å and 1 Sb at 2.89 Å.", "The defect's own relaxation in HSE06 gained 0.03 eV at +4, 0.02 eV at +2, 0.02 eV at +1, 0.02 eV at 0, 0.02 eV at −1, 0.03 eV at −2, 0.03 eV at −3 and 0.03 eV at −4.", "Where Fe has a partly filled d or f shell, its levels are less sure, since its starting structures and spins come from semilocal functionals, and a hybrid too can misplace such a shell. That near the valence-band top, and at so high a charge, (+2/+1) may not lie in the gap at all, given the error of the correction for the cell's size."], "on DD-RSH-CAM": ["Our DFT code then relaxed the perfect cell and twelve of the defect's structures in DD-RSH-CAM, on the same lattice. The perfect cell's atoms moved by up to 0.01 Å, which gained 0.00 eV, and the defect's structures were given the same moves beforehand. The valence-band top and the gap of 1.78 eV are DD-RSH-CAM's by our DFT code for the crystal's own cell, whose atoms were relaxed likewise, but on a k-mesh and with its symmetry kept. That hardly changed the gap. DD-RSH-CAM's share of exact exchange falls from 100% at short range to 12% at long range, which is the inverse of the crystal's electronic permittivity, and is half way between at 0.4 Å.", "At each structure's end our DFT code searched for a lower electronic state, with the net spin free. The atoms were held in that search, so it can miss a state that is lower only once they have moved. For the states that count it found none more than 0.03 eV lower.", "At a charge of 0 the defect was also relaxed from the structure and spin that it has in HSE06, which gave no clearly lower state that it holds tightly.", "With r²SCAN, VASP also relaxed the states that are stable or nearly so in a larger supercell, of 128 atoms whose images lie 16.2 Å apart, and corrected them likewise. That changed their energies by +0.10 eV at +2, 0.00 eV at +1 and +0.01 eV at 0. In that cell they and the perfect crystal were last relaxed with four k-points in place of one, which by itself changed their energies by up to 0.02 eV. DD-RSH-CAM wasn't run in that cell, and its energies at those charges are given the same changes. A still larger cell might move a level by up to as much again, either way. Any other charge takes the change of the nearest one that was repeated.", "As the Fermi level rises through the gap, the defect's charge goes from +2 to +1, then 0. (+2/+1) lies 0.78 eV above the valence-band top and 1.00 eV below the conduction-band bottom. (+1/0) isn't settled: at a charge of 0, a further electron may well be held like the one before it, but this method can't show by how much. It isn't known whether the defect can turn negative.", "Counting from the valence-band top, the study from r²SCAN's energies, in HSE06's gap of 1.7 eV, has (+2/+1) at 0.14 eV; (+1/0) at 1.24 eV. That puts (+2/+1) 1.52 eV and (+1/0) 0.41 eV below HSE06's conduction-band bottom.", "At a charge of +2, with four unpaired electrons and 90% of the atoms' spin on one Fe, it has 3 As at 2.51 to 2.59 Å, 1 Sb at 2.63 Å and 6 Al at 2.95 to 3.04 Å. At a charge of +1, with three unpaired electrons and 97% of the atoms' spin on one Fe, it has 4 Al at 2.61 to 2.67 Å, 1 Sb at 2.81 Å and 5 As at 2.86 to 2.93 Å.", "In DD-RSH-CAM some of the charge is in a band at a charge of +4, −2, −3 and −4, so those are left out.", "The defect's own relaxation in DD-RSH-CAM gained 0.06 eV at +2, 0.03 eV at +1, 0.03 eV at 0 and 0.08 eV at −1.", "At a charge of +2 the defect can capture an electron from the conduction-band bottom, which frees 1.00 eV. The atoms then rearrange, by 18.1 amu^½ Å in mass-weighted distance, and give 0.47 eV to phonons, so the emission peaks at 0.53 eV. Of that relaxation, 0.04 eV is the correction for the cell's size, mostly for the ions' polarisation beyond it. The motion and its forces are only those within the cell. An atom moves by 1.5 Å or more, even to the nearest copy of the final structure. Any error in DD-RSH-CAM's gap passes into these energies. So this capture's relaxation probably includes a step from one well to another, which one pair of parabolas doesn't describe, and no phonon energy, Huang–Rhys factor, barrier or width is given. This isn't the light of a transition within Fe's own d or f shells, which wasn't calculated. This hybrid's light, as it's calculated here, wasn't checked against measurement.", "Where Fe has a partly filled d or f shell, its levels are less sure, since its starting structures and spins come from semilocal functionals, and a hybrid too can misplace such a shell.", "These further numbers aren't settled. By DD-RSH-CAM's own states, at +4, +2, +1, 0, −1, −2, −3 and −4, (+1/0) lies 0.00 eV inside the conduction band. The energy of so spread an electron depends on the cell. At its one k-point, the perfect crystal's lowest empty level lies 0.48 eV above the conduction-band bottom, and the electron gains up to 0.19 eV by exchange with itself."]}, "run_times": ["HSE06 single point, with a search for lower states, in our DFT code (64 atoms): 432 s on 8 vCPUs (Intel Xeon).", "HSE06 relaxation, with a search for lower states, in our DFT code, 12 runs (64 to 65 atoms): 186 to 3,175 s each on 8 vCPUs (AMD EPYC, Intel Xeon).", "HSE06 band edges of the host in our DFT code, 2 runs (16 atoms): 21 to 51 s each on 16 vCPUs (AMD EPYC, Intel Xeon).", "HSE06 relaxation of the host's own cell in our DFT code (16 atoms): 30 s on 8 vCPUs (AMD EPYC).", "DD-RSH-CAM single point, with a search for lower states, in our DFT code, 2 runs (64 to 65 atoms): 386 to 6,968 s each on 8 vCPUs (Intel Xeon).", "DD-RSH-CAM relaxation, with a search for lower states, in our DFT code, 14 runs (64 to 65 atoms): 284 to 15,706 s each on 8 vCPUs (AMD EPYC, Intel Xeon).", "DD-RSH-CAM band edges of the host in our DFT code (16 atoms): 75 s on 16 vCPUs (Intel Xeon).", "DD-RSH-CAM relaxation of the host's own cell in our DFT code (16 atoms): 45 s on 8 vCPUs (AMD EPYC).", "HSE06 single point of a reference in our DFT code (1 atoms): 43 s on 8 vCPUs (AMD EPYC).", "r²SCAN single point, with a search for lower states, in our DFT code, 4 runs (64 to 65 atoms): 108 to 892 s each on 8 vCPUs (Intel Xeon).", "r²SCAN single point of a reference in our DFT code (1 atoms): 4 s on 8 vCPUs (AMD EPYC)."]}